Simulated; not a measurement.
{"formula": "CaCN2", "space_group": "R-3m", "property": "lattice thermal conductivity", "of": {"temperature_K": 300}, "method": {"name": "the phonons' Boltzmann equation with three-phonon, four-phonon and isotope scattering, and wave-like tunnelling between branches, on forces from r²SCAN", "program": "The DFT code, phono3py 4.13 and FourPhonon 1.3, with our own scripts for the force constants", "known_error": "In our test of r²SCAN near 300 K on 44 crystals that are bonded in three dimensions, it lay typically 13% above single crystals' measured values and 50% above polycrystals', and one in ten was off by a factor of 2."}, "notes": ["The crystal is taken as perfectly ordered, and any mixing of its elements on one kind of site, as in a solid solution, would usually lower the conductivity, and greatly if their masses differ widely.", "The conductivity is a mean over directions, for the perfect lattice as it is at 0 K, whether or not that survives to this temperature.", "The force constants were fitted to the forces in 108 randomly displaced supercells, with Born charges found by perturbation theory with r²SCAN.", "The strongest bonds set the cubic forces' share, which says little of a loosely held atom.", "The carriers' medians are weighted by the heat that each mode carries, and that of the free path needn't be the product of the other two. These medians follow whichever modes still carry the heat, so more scattering can raise them.", "Branches are counted from the lowest at each wavevector.", "The phonons' mesh has 4,335 wavevectors, and a listed mode's share of the heat is that of all its equivalent wavevectors together. The modes nearest Γ also stand for the longer waves that the mesh misses, so their shares, and those of the lowest frequencies, depend on the mesh. The four-phonon rates are sampled at random, so the lifetime and share of a mode that is scattered mostly that way can be far off.", "Tunnelling between branches is in the conductivity, and is left out of the shares of the heat and of the medians.", "The grains' walls are taken to scatter every phonon. The values by axis within one grain have the bulk crystal's tunnelling.", "Wavevectors q are in the reciprocal axes of the conventional cell.", "The remaining notes are on the crystal's structure and ground state.", "The gap in r²SCAN is typically 20 to 30% too narrow, by our tests."], "structure": {"cell": {"a": 3.683, "c": 14.795}, "sites": [["Ca", "3a", 0, 0, 0], ["C", "3b", 0, 0, 0.5], ["N", "6c", 0, 0, 0.417]], "relaxed_in": "r²SCAN", "starting_structure": "a measured one from the Crystallography Open Database"}, "values": {"conductivity_W_per_m_K": 16, "conductivity_by_axis_W_per_m_K": {"a": 16, "b": 16, "c": 16}, "isotopically_pure_conductivity_W_per_m_K": 16, "conductivity_in_100_nm_grains_W_per_m_K": 12, "conductivity_by_axis_within_one_100_nm_grain_W_per_m_K": {"a": 12, "b": 12, "c": 11}, "frequency_below_which_heat_is_carried_in_100_nm_grains_cm-1": {"50%": 130, "90%": 236}, "percent_of_heat_by_the_lowest_three_branches_in_100_nm_grains": 89, "lattice_thermal_diffusivity_mm2_per_s": 8.1, "isochoric_heat_capacity_MJ_per_m3_K": 1.94, "heat_carriers": {"median_free_path_nm": 24, "median_speed_km_per_s": 4.0, "median_lifetime_ps": 5.6, "percent_of_heat_capacity_that_carries_half_the_heat": 6.1}, "frequency_below_which_heat_is_carried_cm-1": {"50%": 119, "90%": 222}, "percent_of_heat_by_frequency_cm-1": {"0 to 50": 15, "50 to 100": 23, "100 to 150": 29, "150 to 200": 18, "200 to 250": 9, "250 to 300": 4, "over 300": 2}, "percent_of_heat_by_branch": {"1": 28, "2": 35, "3": 28, "4": 3, "5": 3, "6": 1, "7 to 12": 3}, "modes_that_carry_the_most_heat": [{"branch": 3, "at": "q = (1/17, 0, 0)", "equivalent_wavevectors": 6, "frequency_cm-1": 42, "speed_km_per_s": 6.7, "lifetime_ps": 38, "percent_of_heat": 2.3}, {"branch": 3, "at": "q = (1/17, 0, 1/5)", "equivalent_wavevectors": 6, "frequency_cm-1": 50, "speed_km_per_s": 7.1, "lifetime_ps": 26, "percent_of_heat": 1.4}, {"branch": 3, "at": "q = (0, 0, 1/5)", "equivalent_wavevectors": 2, "frequency_cm-1": 43, "speed_km_per_s": 9.6, "lifetime_ps": 44, "percent_of_heat": 1.3}, {"branch": 3, "at": "q = (0, 1/17, 1/5)", "equivalent_wavevectors": 6, "frequency_cm-1": 52, "speed_km_per_s": 7.1, "lifetime_ps": 22, "percent_of_heat": 1.2}, {"branch": 1, "at": "q = (1/17, 1/17, 1/5)", "equivalent_wavevectors": 12, "frequency_cm-1": 39, "speed_km_per_s": 6.1, "lifetime_ps": 16, "percent_of_heat": 1.1}, {"branch": 3, "at": "q = (1/17, 1/17, 1/5)", "equivalent_wavevectors": 12, "frequency_cm-1": 75, "speed_km_per_s": 6.4, "lifetime_ps": 12, "percent_of_heat": 0.9}, {"branch": 1, "at": "q = (1/17, 2/17, 1/5)", "equivalent_wavevectors": 12, "frequency_cm-1": 44, "speed_km_per_s": 5.8, "lifetime_ps": 14, "percent_of_heat": 0.7}, {"branch": 1, "at": "q = (0, 2/17, 1/5)", "equivalent_wavevectors": 6, "frequency_cm-1": 40, "speed_km_per_s": 6.7, "lifetime_ps": 18, "percent_of_heat": 0.7}], "heat_capacity_weighted_anharmonic_linewidth_percent_of_frequency": 1.3, "cubic_forces_at_classical_thermal_displacements_percent_of_harmonic": 16, "four_phonon_percent_of_heat_carrying_phonons_scattering": 39, "tunnelling_percent_of_conductivity": 1}, "ground_state": {"method": "r²SCAN", "program": "dft", "energy_above_hull_meV_per_atom": 0, "magnetic_order": "none"}, "notes_on_the_results": {"notes": ["The conductivity would be 6% lower in the relaxation-time approximation.", "Our own correction for the longest sound waves, which phono3py's mesh samples poorly, gives 4% of the conductivity.", "No value is given without four-phonon scattering, since it came out over three times as high or unphysical, as can happen where a mode has almost no three-phonon decay on the mesh.", "By the fitted force constants, the lowest optical mode at Γ is 253 cm⁻¹, moving the atoms mostly perpendicular to c, with 100% of its kinetic energy on N; and the lowest mode of the waves that double the cell, at q = (0, 0, 3/2), is 43 cm⁻¹, moving the atoms mostly perpendicular to c, with 57% of its kinetic energy on Ca and 43% on N.", "A separate calculation of its harmonic spectrum, by frozen waves, found no imaginary mode at its own wavevectors."]}, "run_times": {"this_property": ["Drawing of randomly displaced supercells: 1 s on 4 vCPUs (AMD EPYC).", "r²SCAN single point, 112 runs: from 4 s (16 atoms, 2×2×2 k-mesh) to 20 s (32 atoms, 18 k-points) on 4 vCPUs (AMD EPYC), summing to 19 min.", "r²SCAN DFPT permittivity and Born charges with their ground state (4 atoms, 196 k-points, further k-points of its own for the field's response): 7 s on 4 vCPUs (AMD EPYC).", "phono3py and FourPhonon, phonon Boltzmann transport with three-phonon scattering and randomly sampled four-phonon processes, after a fit of force constants to given forces (4 atoms, 4,335 three-phonon q-points): 4.0 min on 16 vCPUs (AMD EPYC).", "Together these used 2.3 vCPU-hours."]}}